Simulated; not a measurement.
{"formula": "Sc3In", "space_group": "P6_3/mmc", "property": "sound speeds, the Debye temperature, and rough estimates of the thermal conductivity", "method": {"name": "Christoffel's equation for sound, starting from the crystal as relaxed in r²SCAN+rVV10", "program": "dft", "run_in": "r²SCAN+rVV10", "by_quantity": ["Debye temperature, longitudinal speed of sound, transverse speed of sound: r²SCAN+rVV10, from the elastic constants"], "in_general": "The elastic constants, from strained cells in the ground state's own method, give the speeds and the Debye temperature. Cahill's model gives the conductivity of a glass, and Slack's formula a rough one for the crystal, with no scattering calculated and the anharmonicity guessed from Poisson's ratio. In our test on 51 measured crystals, with r²SCAN's elastic constants, Slack's was typically off by a factor of 2.6, either way. The ground state's own program gives the stresses. Our own scripts fit the elastic constants to them, and apply the published formulas."}, "values": {"longitudinal_sound_speed_of_a_polycrystal_in_km/s": 5.31, "shear_sound_speed_of_a_polycrystal_in_km/s": 3.12, "Debye_mean_of_the_sound_speeds_in_km/s": 3.45, "highest_sound_speed_in_any_direction_in_km/s": 5.52, "lowest_sound_speed_in_any_direction_in_km/s": 2.89, "acoustic_impedance_of_a_polycrystal_in_MRayl": 24.1, "Debye_temperature_from_the_elastic_constants_in_K": 362, "least_lattice_thermal_conductivity_at_300_K_by_Cahill's_model_in_W/(m_K)": 0.73, "lattice_thermal_conductivity_at_300_K_by_Slack's_formula_in_W/(m_K)": null}, "structure": {"cell": {"a": 6.379, "c": 5.197}, "sites": [["Sc", "6h", 0.8307, 0.6614, 0.25], ["In", "2c", "1/3", "2/3", 0.25]], "relaxed_in": "r²SCAN+rVV10", "starting_structure": "a measured one from the Crystallography Open Database"}, "notes_on_the_results": {"notes": ["Sound, from the elastic constants by the DFT code's r²SCAN+rVV10: in a polycrystal 5.31 km/s lengthwise and 3.12 in shear, from a bulk modulus of 69.2 GPa, a shear modulus of 43.9 GPa and a density of 4.53 g/cm³. Its acoustic impedance is 24.1 MRayl.", "The three waves' speeds in km/s are 5.21, 3.25 and 2.89 along a; 5.52, 3.25 and 3.25 along c. Over all directions they range from 2.89 to 5.52.", "Debye temperature: 362 K, from a mean speed of 3.45 km/s, which is over the single crystal's directions and weights the slowest waves most.", "Cahill's model gives 0.73 W/(m K) at 300 K for the conductivity that its lattice would have as a glass, which is roughly the least that it could have.", "In r²SCAN+rVV10 it is a metal, whose electrons carry and scatter heat, so Slack's estimate is left out."]}, "run_times": {"this_calculation": ["r²SCAN+rVV10 relaxation in a fixed cell for the elastic constants, 5 runs (8 atoms, 1,573 k-points, spin-polarised): from 33 s (1 step) to 4.9 min (4 steps) on 16 vCPUs, summing to 13 min."]}}